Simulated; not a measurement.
{"series": "Ions by the loss of Et from GeEt2X, in the gas", "what_changes": "the ligand X", "about": "These values are gathered from the members' own records, and the series may have further members that aren't given here. A pair of members is compared in the methods that have both. The methods disagree on it if two put it in opposite orders, each by more than any stated margin, and it's otherwise too close to tell if one is within that margin. Signs are counted likewise. A percentage is null where the mean size is within the margin. Agreement between methods doesn't show that they're right.", "quantities": [{"quantity": "the threshold at 0 K of dissociative attachment, with the electron on what is lost, in eV", "methods_and_checks": ["A threshold is the least energy that an electron has to bring for the parts at rest, with no barrier or resonance calculated, and a negative one means that the step gives out energy. Single points in PySCF, in a triple-zeta basis with diffuse functions (quadruple zeta for CCSD(T)), on ωB97X-D3(BJ) structures, with a shared spin–orbit shift and, unless the value is vertical, zero-point energy. A member may never have been made. Each ion has the lowest form that any start reached. Other isomers weren't searched for, and may lie lower. Thresholds of attachment aren't checked against measurements."], "members": [{"member": "e⁻ + GeHEt2 → GeHEt + C2H5⁻ (X = H)", "ωB97M-V": 2.14, "PBE0-D3(BJ)": 2.39, "r²SCAN-D4": 2.39, "B2GP-PLYP-D3(BJ)": 2.31, "CCSD(T)": 2.22}, {"member": "e⁻ + GeEt3 → GeEt2 + C2H5⁻ (X = Et)", "ωB97M-V": 2.12, "PBE0-D3(BJ)": 2.35, "r²SCAN-D4": 2.34, "B2GP-PLYP-D3(BJ)": 2.28, "CCSD(T)": 2.19}], "agreement": {"margin": 0.05, "all methods": {"on_each_member's_sign": {"agree": 2, "disagree": 0}, "on_each_pair's_order": {"agree": 0, "disagree": 0, "too_close_to_tell": 1}}, "PBE0-D3(BJ) against ωB97M-V": {"on_each_member's_sign": {"agree": 2, "disagree": 0}, "on_each_pair's_order": {"agree": 0, "disagree": 0, "too_close_to_tell": 1}, "mean_difference": 0.24, "mean_absolute_difference_as_percent_of_the_mean_size": 11.3, "mean_absolute_difference_in_changes_between_members_as_percent_of_their_mean_size": null}, "r²SCAN-D4 against ωB97M-V": {"on_each_member's_sign": {"agree": 2, "disagree": 0}, "on_each_pair's_order": {"agree": 0, "disagree": 0, "too_close_to_tell": 1}, "mean_difference": 0.235, "mean_absolute_difference_as_percent_of_the_mean_size": 11.0, "mean_absolute_difference_in_changes_between_members_as_percent_of_their_mean_size": null}, "B2GP-PLYP-D3(BJ) against ωB97M-V": {"on_each_member's_sign": {"agree": 2, "disagree": 0}, "on_each_pair's_order": {"agree": 0, "disagree": 0, "too_close_to_tell": 1}, "mean_difference": 0.165, "mean_absolute_difference_as_percent_of_the_mean_size": 7.7, "mean_absolute_difference_in_changes_between_members_as_percent_of_their_mean_size": null}, "CCSD(T) against ωB97M-V": {"on_each_member's_sign": {"agree": 2, "disagree": 0}, "on_each_pair's_order": {"agree": 0, "disagree": 0, "too_close_to_tell": 1}, "mean_difference": 0.075, "mean_absolute_difference_as_percent_of_the_mean_size": 3.5, "mean_absolute_difference_in_changes_between_members_as_percent_of_their_mean_size": null}}}, {"quantity": "the threshold at 0 K of dissociative ionisation, in eV", "methods_and_checks": ["A threshold is the least energy that an electron has to bring for the parts at rest, with no barrier or resonance calculated, and a negative one means that the step gives out energy. Single points in PySCF, in a triple-zeta basis with diffuse functions (quadruple zeta for CCSD(T)), on ωB97X-D3(BJ) structures, with a shared spin–orbit shift and, unless the value is vertical, zero-point energy. A member may never have been made. Each ion has the lowest form that any start reached. Other isomers weren't searched for, and may lie lower. The check that follows covers only the members that are marked as within it. On 16 measured thresholds of dissociative ionisation (of halomethanes, three hydrides and three carbonyls), ωB97M-V is off by a mean of 0.25 eV (2.1%), which passes the limit of 3% that was set beforehand, as do its trends."], "members": [{"member": "e⁻ + GeHEt2 → GeHEt⁺ + C2H5 + 2 e⁻ (X = H)", "ωB97M-V": 10.06, "PBE0-D3(BJ)": 10.06, "r²SCAN-D4": 9.99, "B2GP-PLYP-D3(BJ)": 10.09, "CCSD(T)": 10.26}, {"member": "e⁻ + GeEt3 → GeEt2⁺ + C2H5 + 2 e⁻ (X = Et)", "ωB97M-V": 9.45, "PBE0-D3(BJ)": 9.39, "r²SCAN-D4": 9.31, "B2GP-PLYP-D3(BJ)": 9.47, "CCSD(T)": 9.66}], "agreement": {"margin": 0.05, "all methods": {"on_each_member's_sign": {"agree": 2, "disagree": 0}, "on_each_pair's_order": {"agree": 1, "disagree": 0}}, "PBE0-D3(BJ) against ωB97M-V": {"on_each_member's_sign": {"agree": 2, "disagree": 0}, "on_each_pair's_order": {"agree": 1, "disagree": 0}, "mean_difference": -0.03, "mean_absolute_difference_as_percent_of_the_mean_size": 0.3, "mean_absolute_difference_in_changes_between_members_as_percent_of_their_mean_size": 9.8}, "r²SCAN-D4 against ωB97M-V": {"on_each_member's_sign": {"agree": 2, "disagree": 0}, "on_each_pair's_order": {"agree": 1, "disagree": 0}, "mean_difference": -0.105, "mean_absolute_difference_as_percent_of_the_mean_size": 1.1, "mean_absolute_difference_in_changes_between_members_as_percent_of_their_mean_size": 11.5}, "B2GP-PLYP-D3(BJ) against ωB97M-V": {"on_each_member's_sign": {"agree": 2, "disagree": 0}, "on_each_pair's_order": {"agree": 1, "disagree": 0}, "mean_difference": 0.025, "mean_absolute_difference_as_percent_of_the_mean_size": 0.3, "mean_absolute_difference_in_changes_between_members_as_percent_of_their_mean_size": 1.6}, "CCSD(T) against ωB97M-V": {"on_each_member's_sign": {"agree": 2, "disagree": 0}, "on_each_pair's_order": {"agree": 1, "disagree": 0}, "mean_difference": 0.205, "mean_absolute_difference_as_percent_of_the_mean_size": 2.1, "mean_absolute_difference_in_changes_between_members_as_percent_of_their_mean_size": 1.6}}}, {"quantity": "the threshold at 0 K of dissociative attachment, with the electron on what remains, in eV", "methods_and_checks": ["A threshold is the least energy that an electron has to bring for the parts at rest, with no barrier or resonance calculated, and a negative one means that the step gives out energy. Single points in PySCF, in a triple-zeta basis with diffuse functions (quadruple zeta for CCSD(T)), on ωB97X-D3(BJ) structures, with a shared spin–orbit shift and, unless the value is vertical, zero-point energy. A member may never have been made. Each ion has the lowest form that any start reached. Other isomers weren't searched for, and may lie lower. Thresholds of attachment aren't checked against measurements."], "members": [{"member": "e⁻ + GeHEt2 → GeHEt⁻ + C2H5 (X = H)", "ωB97M-V": 1.14, "PBE0-D3(BJ)": 1.12, "r²SCAN-D4": 0.94, "B2GP-PLYP-D3(BJ)": 1.19, "CCSD(T)": 1.16}, {"member": "e⁻ + GeEt3 → GeEt2⁻ + C2H5 (X = Et)", "ωB97M-V": 1.31, "PBE0-D3(BJ)": 1.29, "r²SCAN-D4": 1.1, "B2GP-PLYP-D3(BJ)": 1.35, "CCSD(T)": 1.32}], "agreement": {"margin": 0.05, "all methods": {"on_each_member's_sign": {"agree": 2, "disagree": 0}, "on_each_pair's_order": {"agree": 1, "disagree": 0}}, "PBE0-D3(BJ) against ωB97M-V": {"on_each_member's_sign": {"agree": 2, "disagree": 0}, "on_each_pair's_order": {"agree": 1, "disagree": 0}, "mean_difference": -0.02, "mean_absolute_difference_as_percent_of_the_mean_size": 1.6, "mean_absolute_difference_in_changes_between_members_as_percent_of_their_mean_size": 0.0}, "r²SCAN-D4 against ωB97M-V": {"on_each_member's_sign": {"agree": 2, "disagree": 0}, "on_each_pair's_order": {"agree": 1, "disagree": 0}, "mean_difference": -0.205, "mean_absolute_difference_as_percent_of_the_mean_size": 16.7, "mean_absolute_difference_in_changes_between_members_as_percent_of_their_mean_size": 5.9}, "B2GP-PLYP-D3(BJ) against ωB97M-V": {"on_each_member's_sign": {"agree": 2, "disagree": 0}, "on_each_pair's_order": {"agree": 1, "disagree": 0}, "mean_difference": 0.045, "mean_absolute_difference_as_percent_of_the_mean_size": 3.7, "mean_absolute_difference_in_changes_between_members_as_percent_of_their_mean_size": 5.9}, "CCSD(T) against ωB97M-V": {"on_each_member's_sign": {"agree": 2, "disagree": 0}, "on_each_pair's_order": {"agree": 1, "disagree": 0}, "mean_difference": 0.015, "mean_absolute_difference_as_percent_of_the_mean_size": 1.2, "mean_absolute_difference_in_changes_between_members_as_percent_of_their_mean_size": 5.9}}}]}